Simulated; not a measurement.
{"material": "amorphous MgAl₂O₄", "defect": "interstitial Ag", "method": "These results are calculated by density functional theory, in the hybrid HSE06 unless a key names another functional. The film is modelled by 6 periodic cells, with no surface, which were chosen from 8 for a low energy and a wide gap. First the learned potential PET-MAD-S 1.6 quenched them from the melt at about 60 K/ps, with springs to keep hot anions from pairing. r²SCAN then aged each by keeping whichever of over 100 local disturbances lowered it, and r²SCAN+rVV10 relaxed it to zero stress. Plain r²SCAN then relaxed its atoms once more. Each site is a random hollow of a cell. The film only relaxes about the defect, and isn't melted or annealed with it, so an impurity that was there during growth may be bonded otherwise. The search can move the defect by a bond or more, and to another place at each charge. Our plane-wave PAW DFT code relaxed each charge at fixed volume and spin, first in r²SCAN (500 eV) from distorted starts and from the neighbouring charges' structures, and then in HSE06 (450 eV) from the best of those, and at some sites also from the bond that two holes make in the cell with nothing added, at the k-point (¼, ¼, ¼), with Γ too for the band edges. Spin–orbit coupling and zero-point motion are left out. Charged cells have Kumagai and Oba's correction, and vertical levels that of Gake et al., both in our own code, with the film's dielectric constants from perturbation theory in r²SCAN, at Γ in one to three of its cells. A carrier that is trapped away from the defect gets a point charge of its own, even in a neutral cell. Where such a neutral has one pair and no spin, the defect's point charge is shifted by the dipole of the ions' moves. With a distant carrier the correction is rough, and can be off by more than the error stated below.", "known_error": "In our tests, mostly on vacancies, H and main-group guests in oxides and nitrides, a site's thermodynamic level in HSE06 moved by 0.05 eV in VASP at the same structures (root mean square), by 0.2 in a cell four times as large, and by 0.2 with 60% more starts, which moved a mean of six sites by 0.1. Most hardly moved, and a few by 1 eV or more. Those starts moved HSE06's vertical levels by 0.4 eV, and formation energies in both HSE06 and r²SCAN by 0.2, apart from two sites in Si₃N₄. Where we compared them, HSE06's gaps of such cells lay from about 1.5 eV under measured ones (SiO₂ and AlN) to about 1 over (Nb₂O₅), so whether a level near an edge is in a real film's gap isn't settled.", "check_against_measurements": "In HSE06, eleven vertical levels in amorphous oxides were 0.9 eV from measured absorption, photoemission and detrapping energies (root mean square), which misses our bar of 0.6, though an absorption also has the attraction that these leave out. The error in a change was 1.2 eV, against 2.1 for predicting none. HSE06's thermodynamic levels in two silicate glasses failed against redox potentials in melts: under 80% of pairs were in order, and changes were worse than predicting none. A melt compensates each charge and these cells don't, and the errors follow the defect's charge, by about 1 eV for each unit.", "definitions": "A level is the Fermi level at which two relaxed charges are equal in energy, whatever barrier lies between them. A vertical level keeps the atoms of its first charge, and has no attraction between electron and hole. Each method's edges are its own highest filled and lowest empty levels of the same cell with nothing added. They can be tail states, and they and the film's own traps can lie on the miscoordinated atoms that a fast quench leaves. U is the level at which a charge gains an electron less that at which it loses one. It is given only at sites where every carrier is on or beside the defect, and the spin on the Ag changes in both steps with no bond between anions made or broken, so its mean needn't be the difference of the mean levels. A carrier counts as spread if under about half of it lies in a sphere of 15 atoms' volume. So small a cell can't hold a shallow, hydrogen-like state. A state with no unpaired electron is spin-restricted. Each method has its own state of each charge, which is the lowest that it found before any correction, except that one with a spread carrier has to be 0.7 eV lower to count, and one with a carrier trapped elsewhere 0.5 eV. Charges that weren't tried can be lower, as the film itself can trap further carriers. A bond is any contact within 0.45 Å of the covalent radii's sum that no third atom bridges at over 80°. But two cations, or two anions, that have two N or O neighbours in common count as bonded only if they share a filled orbital near the gap. Formation energies have the Fermi level at the method's own valence edge, and exchange atoms with fcc Ag. They leave out what the glass itself gained, where undoing the defect shows a gain. If the Ag held all the change, its formal valence would be the charge. An atom's spin or share is that in its Voronoi cell. Where a state lists contacts between the film's cations, two that have an N or O neighbour in common appear only if they share a filled orbital near the gap. A real bond can be missing from that list.", "charges_tried": ["+3", "+2", "+1", "0", "−1"], "site": "4 of 6", "place_angstrom": [7.57, 4.55, 7.99], "the_host_cells_atoms_by_number_of_bonds_in_r2scan": {"Al": {"4": 17, "5": 12, "6": 1}, "Mg": {"4": 2, "5": 10, "6": 3}, "O": {"3": 31, "4": 28, "5": 1}}, "structure_before_relaxing_made_from_the_r2scan_host": {"lattice_angstrom": [[10.444, 0.222, -0.094], [0.224, 10.214, -0.147], [-0.093, -0.145, 10.696]], "positions_angstrom": {"Al1": [1.56, 7.45, 5.1], "Al2": [9.04, 6.85, 1.68], "Al3": [9.81, 1.46, 1.77], "Al4": [3.2, 3.42, 0.84], "Al5": [8.44, 3.86, 2.87], "Al6": [8.09, 1.88, 8.45], "Al7": [9.81, 1.36, 4.62], "Al8": [7.35, 6.23, 4.12], "Al9": [9.14, 6.56, 6.67], "Al10": [1.12, 4.91, 5.64], "Al11": [6.88, 1.6, 2.47], "Al12": [9.56, 4.02, 7.74], "Al13": [4.34, 8.57, 5.95], "Al14": [4.89, 1.39, 5.29], "Al15": [9.99, 6.61, 9.59], "Al16": [1.63, 2.19, 6.66], "Al17": [5.8, 3.65, 0.7], "Al18": [0.41, 9.26, 9.66], "Al19": [5.21, 4.76, 3.37], "Al20": [2.48, 5.48, 3.13], "Al21": [4.63, 5.59, 9.39], "Al22": [2.87, 0.14, 8.32], "Al23": [5.43, 0.89, 10.17], "Al24": [9.54, 8.55, 4.09], "Al25": [2.09, 7.3, 8.08], "Al26": [6.61, 6.91, 7.16], "Al27": [8.11, 9.04, 8.88], "Al28": [4.19, 0.54, 2.51], "Al29": [6.11, 6.61, 1.08], "Al30": [0.45, 1.93, 9.69], "Mg31": [7.06, 9.34, 1.25], "Mg32": [1.3, 8.36, 2.09], "Mg33": [10.09, 9.68, 6.64], "Mg34": [7.19, 3.07, 5.45], "Mg35": [5.02, 8.3, 9.54], "Mg36": [2.17, 4.36, 9.06], "Mg37": [2.09, 2.47, 3.36], "Mg38": [4.05, 5.4, 6.24], "Mg39": [6.93, 9.64, 4.4], "Mg40": [0.44, 4.18, 1.06], "Mg41": [4.25, 7.99, 2.67], "Mg42": [4.82, 2.73, 8.03], "Mg43": [2.34, 0.21, 0.55], "Mg44": [2.3, 10.03, 4.06], "Mg45": [2.82, 6.97, 0.18], "O46": [9.09, 5.72, 8.35], "O47": [3.42, 5.05, -0.1], "O48": [1.19, 6.08, 9.14], "O49": [3.03, 9.58, 2.22], "O50": [10.14, 7.71, 5.7], "O51": [7.15, 3.19, 1.75], "O52": [6.05, 5.21, 0.01], "O53": [2.13, 6.29, 6.5], "O54": [0.07, 0.75, 0.32], "O55": [0.87, 3.11, 7.97], "O56": [8.77, 2.72, 4.21], "O57": [1.8, 3.33, 5.32], "O58": [7.84, 7.93, 4.11], "O59": [1.18, 5.92, 4.21], "O60": [5.8, 6.38, 2.85], "O61": [5.37, 2.8, 6.18], "O62": [1.35, 0.5, 9.12], "O63": [10.02, 5.01, 6.24], "O64": [6.7, 9.49, 9.87], "O65": [6.29, 1.48, 4.11], "O66": [3.06, 1.74, 1.6], "O67": [0.76, 8.47, 8.05], "O68": [2.63, 6.87, 2.15], "O69": [5.97, 6.66, 8.73], "O70": [1.65, 8.66, 0.1], "O71": [5.64, 9.43, 2.85], "O72": [3.16, 1.57, 7.33], "O73": [8.26, 0.61, 2.05], "O74": [6.42, 1.73, 8.91], "O75": [8.63, 5.62, 2.92], "O76": [0.89, 8.78, 4.16], "O77": [5.43, 9.94, 5.75], "O78": [9.87, 8.18, 2.36], "O79": [3.94, -0.04, 9.73], "O80": [4.83, 7.7, 0.66], "O81": [3.22, 8.86, 7.28], "O82": [6.76, 4.44, 4.1], "O83": [4.64, 3.85, 2.01], "O84": [7.59, 6.01, 5.95], "O85": [9.02, 10.15, 4.85], "O86": [0.5, 1.07, 3.29], "O87": [0.56, 0.92, 6.05], "O88": [10.03, 6.04, 0.49], "O89": [8.81, 0.24, 8.41], "O90": [9.7, 3.21, 1.79], "O91": [2.01, 4.08, 2.23], "O92": [7.96, 8.05, 7.43], "O93": [8.31, 2.92, 7.04], "O94": [5.66, 0.99, 1.31], "O95": [7.58, 7.48, 1.01], "O96": [4.03, 4.53, 8.05], "O97": [3.52, 1.23, 4.17], "O98": [3.22, 8.22, 4.66], "O99": [5.18, 7.06, 6.16], "O100": [3.52, 7.06, 9.07], "O101": [1.53, 3.05, 10.5], "O102": [9.43, 8.31, 9.82], "O103": [4.6, 2.6, 10.32], "O104": [3.79, 5.1, 4.29], "O105": [9.31, 2.89, 9.31], "Ag106": [7.57, 4.55, 7.99]}}, "gap_in_hse06_ev": 5.07, "gap_in_r2scan_ev": 3.99, "levels": [{"charges": "+3/+2", "above_valence_edge_in_hse06_ev": 0.44, "below_conduction_edge_in_hse06_ev": 4.63, "above_valence_edge_in_r2scan_ev": -0.43, "notes_on_hse06": ["Here a carrier lies mainly on the film's atoms beyond the defect's first neighbours at charge +3, in a trap that the film has anyway or that the defect made."]}, {"charges": "+2/+1", "above_valence_edge_in_hse06_ev": 0.41, "below_conduction_edge_in_hse06_ev": 4.66, "above_valence_edge_in_r2scan_ev": -0.22}, {"charges": "+1/0", "above_valence_edge_in_hse06_ev": 3.98, "below_conduction_edge_in_hse06_ev": 1.09, "above_valence_edge_in_r2scan_ev": 3.09}, {"charges": "0/−1", "above_valence_edge_in_hse06_ev": 3.7, "below_conduction_edge_in_hse06_ev": 1.37, "above_valence_edge_in_r2scan_ev": 2.83}, {"charges": "+3/+1", "above_valence_edge_in_hse06_ev": 0.42, "below_conduction_edge_in_hse06_ev": 4.65, "above_valence_edge_in_r2scan_ev": -0.32, "notes_on_hse06": ["Here a carrier lies mainly on the film's atoms beyond the defect's first neighbours at charge +3, in a trap that the film has anyway or that the defect made."]}, {"charges": "+1/−1", "above_valence_edge_in_hse06_ev": 3.84, "below_conduction_edge_in_hse06_ev": 1.23, "above_valence_edge_in_r2scan_ev": 2.96}], "vertical_levels": [{"from_charge": "+2", "to_charge": "+1", "above_valence_edge_in_hse06_ev": 1.93, "below_conduction_edge_in_hse06_ev": 3.14}, {"from_charge": "0", "to_charge": "+1", "above_valence_edge_in_hse06_ev": 1.87, "below_conduction_edge_in_hse06_ev": 3.2}, {"from_charge": "0", "to_charge": "−1", "above_valence_edge_in_hse06_ev": 4.87, "below_conduction_edge_in_hse06_ev": 0.2}, {"from_charge": "−1", "to_charge": "0", "above_valence_edge_in_hse06_ev": 2.41, "below_conduction_edge_in_hse06_ev": 2.66}], "u_by_charge_in_hse06_ev": {"+1": 3.57, "0": -0.28}, "gained_by_the_glass_itself_in_hse06_ev": 0.19, "gained_by_the_glass_itself_in_r2scan_ev": 0.24, "states_in_hse06": [{"charge": "+3", "unpaired_electrons": 2, "carriers": "some trapped elsewhere in the film", "lowest_of_the_charges_tried_at_fermi_levels": "below 0.42 eV", "correction_included_in_hse06_ev": 2.66, "bonds_of_the_added_Ag": "O at 2.08, O at 2.09, O at 2.12, O at 2.52 Å", "atoms_with_most_spin": [{"atom": "O71", "spin": 0.87, "from_the_added_atom_angstrom": 6.2, "bonds": "Al at 1.95, Mg at 2.02, Mg at 2.13 Å"}, {"atom": "Ag106", "spin": 0.48}, {"atom": "O69", "spin": 0.22, "from_the_added_atom_angstrom": 2.1, "bonds": "Al at 1.75, Al at 1.83, Ag at 2.08 Å"}, {"atom": "O46", "spin": 0.12, "from_the_added_atom_angstrom": 2.1, "bonds": "Al at 1.86, Al at 1.92, Al at 1.99, Ag at 2.09 Å"}], "other_minima": [{"uncorrected_energy_over_this_in_hse06_ev": 0.02, "unpaired_electrons": 0}, {"uncorrected_energy_over_this_in_hse06_ev": 0.94, "unpaired_electrons": 0, "carriers": "on or beside the defect"}], "unpaired_electrons_tried_in_either_method": [0, 2], "starts": {"HSE06": 4, "r²SCAN": 23}, "largest_force_ev_per_angstrom": 0.027, "relaxed_positions_of_atoms_that_moved_over_0.15_angstrom": {"Al3": [9.88, 1.59, 1.74], "Al15": [10.31, 6.95, 9.48], "Al21": [4.62, 5.43, 9.34], "Al27": [8.06, 9.15, 8.77], "Al29": [6.05, 6.72, 1.28], "Mg31": [8.27, 9.21, 0.88], "Mg35": [4.96, 8.45, 9.85], "Mg39": [7.02, 9.64, 4.55], "Mg41": [4.05, 7.97, 2.78], "O46": [9.3, 5.83, 8.38], "O48": [1.46, 6.06, 9.27], "O52": [6.11, 5.27, 0.19], "O60": [5.8, 6.43, 3.0], "O62": [1.22, 0.44, 8.96], "O67": [0.59, 8.16, 8.26], "O69": [6.19, 5.85, 8.5], "O71": [5.41, 9.42, 3.19], "O73": [8.37, 0.67, 1.97], "O76": [0.87, 8.7, 4.01], "O78": [9.74, 8.29, 2.18], "O80": [4.75, 7.73, 0.84], "O88": [10.0, 6.12, 0.32], "O94": [5.58, 0.81, 1.43], "O96": [3.92, 4.42, 8.03], "O99": [5.1, 7.05, 6.31], "O100": [3.81, 7.04, 9.07], "O102": [9.32, 8.54, 9.94], "O103": [4.68, 2.59, 10.46], "Ag106": [7.79, 5.43, 9.76]}}, {"charge": "+2", "unpaired_electrons": 1, "carriers": "on or beside the defect", "formation_energy_in_r2scan_ev": -0.47, "correction_included_in_hse06_ev": 1.5, "bonds_of_the_added_Ag": "O at 2.10, O at 2.10, O at 2.16 Å", "atoms_with_most_spin": [{"atom": "Ag106", "spin": 0.44}, {"atom": "O69", "spin": 0.27, "from_the_added_atom_angstrom": 2.1, "bonds": "Al at 1.79, Al at 1.87, Ag at 2.10 Å"}, {"atom": "O52", "spin": 0.12, "from_the_added_atom_angstrom": 2.1, "bonds": "Al at 1.80, Al at 1.86, Ag at 2.10, Al at 2.15 Å"}], "other_minima": [{"uncorrected_energy_over_this_in_hse06_ev": 0.23, "unpaired_electrons": 1}], "unpaired_electrons_tried_in_either_method": [1], "starts": {"HSE06": 2, "r²SCAN": 18}, "largest_force_ev_per_angstrom": 0.046, "relaxed_positions_of_atoms_that_moved_over_0.15_angstrom": {"Al5": [8.6, 3.88, 2.88], "Al9": [9.37, 6.41, 6.53], "Al10": [1.31, 4.89, 5.63], "Al11": [6.93, 1.69, 2.67], "Al12": [9.63, 3.85, 7.62], "Al15": [10.16, 6.75, 9.55], "Al17": [5.74, 3.46, 0.93], "Al21": [4.52, 5.29, 9.31], "Al25": [2.25, 7.29, 8.06], "Al26": [6.49, 6.72, 7.24], "Al27": [7.95, 9.13, 9.09], "Mg31": [7.28, 9.3, 1.46], "Mg35": [5.17, 8.38, 9.6], "Mg38": [4.41, 4.86, 6.19], "O46": [9.26, 5.75, 8.29], "O48": [1.35, 6.13, 9.23], "O51": [7.11, 3.36, 2.08], "O52": [6.07, 5.12, 0.16], "O58": [7.81, 8.02, 3.97], "O61": [5.24, 2.87, 6.21], "O63": [10.14, 4.88, 6.18], "O64": [6.77, 9.72, 10.28], "O65": [6.3, 1.51, 4.29], "O69": [6.1, 5.33, 8.31], "O71": [5.7, 9.6, 2.74], "O72": [3.2, 1.43, 7.25], "O82": [6.52, 4.69, 4.52], "O83": [4.54, 3.97, 2.08], "O84": [7.73, 6.38, 6.04], "O88": [9.85, 5.99, 0.36], "O89": [8.65, 0.14, 8.29], "O92": [6.82, 8.04, 8.31], "O94": [5.64, 1.47, 1.43], "O96": [3.73, 4.33, 8.0], "O99": [5.11, 6.88, 6.23], "O100": [3.83, 6.94, 9.0], "Ag106": [7.69, 5.22, 9.67]}}, {"charge": "+1", "unpaired_electrons": 0, "carriers": "on or beside the defect", "lowest_of_the_charges_tried_at_fermi_levels": "above 0.42 eV and below 3.84 eV", "formation_energy_in_r2scan_ev": -0.69, "correction_included_in_hse06_ev": 0.55, "bonds_of_the_added_Ag": "O at 2.23, O at 2.34, O at 2.46, O at 2.47 Å", "unpaired_electrons_tried_in_either_method": [0, 2], "starts": {"HSE06": 1, "r²SCAN": 17}, "largest_force_ev_per_angstrom": 0.031, "relaxed_positions_of_atoms_that_moved_over_0.15_angstrom": {"Al6": [8.01, 1.77, 8.31], "Al9": [9.4, 6.37, 6.52], "Al10": [1.36, 4.89, 5.63], "Al11": [6.89, 1.7, 2.63], "Al12": [9.63, 3.87, 7.58], "Al17": [5.72, 3.62, 0.87], "Al21": [4.52, 5.25, 9.26], "Al25": [2.26, 7.3, 8.07], "Al26": [6.51, 6.62, 7.25], "Al27": [7.95, 9.08, 9.05], "Mg31": [7.19, 9.35, 1.43], "Mg35": [5.15, 8.37, 9.54], "Mg36": [2.01, 4.32, 9.07], "Mg38": [4.5, 4.89, 6.28], "O46": [9.29, 5.7, 8.24], "O48": [1.31, 6.17, 9.22], "O51": [7.08, 3.36, 1.99], "O54": [-0.06, 0.7, 0.24], "O55": [0.84, 2.97, 7.97], "O63": [10.18, 4.85, 6.12], "O64": [6.8, 9.73, 10.23], "O65": [6.29, 1.53, 4.26], "O69": [5.96, 5.21, 8.13], "O72": [3.2, 1.41, 7.23], "O81": [3.36, 8.77, 7.4], "O82": [6.54, 4.67, 4.46], "O83": [4.53, 3.95, 2.1], "O84": [7.75, 6.32, 6.02], "O89": [8.61, 0.1, 8.21], "O92": [6.81, 7.97, 8.31], "O94": [5.61, 1.35, 1.44], "O96": [3.61, 4.28, 8.0], "O100": [3.81, 6.91, 9.01], "O105": [9.23, 2.79, 9.2], "Ag106": [7.71, 4.5, 9.69]}}, {"charge": "0", "unpaired_electrons": 1, "carriers": "on or beside the defect", "formation_energy_in_r2scan_ev": 2.4, "bonds_of_the_added_Ag": "O at 2.38, O at 2.42, Al at 2.62 Å", "atoms_with_most_spin": [{"atom": "Ag106", "spin": 0.32}, {"atom": "Al12", "spin": 0.26, "from_the_added_atom_angstrom": 2.6, "bonds": "O at 1.79, O at 1.82, O at 1.89, O at 1.97, Ag at 2.62 Å"}], "other_minima": [{"uncorrected_energy_over_this_in_hse06_ev": 0.38, "unpaired_electrons": 1}], "unpaired_electrons_tried_in_either_method": [1], "starts": {"HSE06": 2, "r²SCAN": 20}, "largest_force_ev_per_angstrom": 0.013, "relaxed_positions_of_atoms_that_moved_over_0.15_angstrom": {"Al6": [7.97, 1.47, 8.21], "Al9": [9.29, 6.53, 6.61], "Al10": [1.22, 4.9, 5.76], "Al12": [9.54, 3.57, 7.65], "Al15": [10.09, 6.9, 9.57], "Al18": [0.53, 9.24, 9.74], "Al21": [4.49, 5.22, 9.21], "Al26": [6.45, 6.61, 7.18], "Al27": [7.97, 8.77, 8.98], "Mg31": [7.21, 9.37, 1.34], "Mg36": [1.95, 4.28, 9.06], "Mg38": [4.44, 4.87, 6.26], "Mg45": [2.99, 6.92, 0.19], "O46": [8.91, 6.93, 8.25], "O51": [7.12, 3.31, 1.87], "O54": [0.2, 0.69, 0.4], "O55": [0.84, 2.86, 8.0], "O58": [7.84, 7.99, 3.96], "O63": [10.11, 4.96, 6.51], "O64": [6.83, 9.64, 10.14], "O69": [5.87, 5.17, 8.0], "O70": [1.8, 8.57, 0.1], "O72": [3.21, 1.39, 7.22], "O74": [6.33, 1.59, 8.74], "O81": [3.32, 8.75, 7.38], "O82": [6.62, 4.6, 4.32], "O84": [7.7, 6.29, 5.94], "O89": [8.47, -0.2, 8.03], "O92": [6.54, 7.96, 8.26], "O93": [8.37, 2.52, 6.81], "O94": [5.64, 1.21, 1.38], "O96": [3.55, 4.22, 7.97], "O99": [5.14, 6.87, 6.05], "O100": [3.75, 6.87, 9.0], "O102": [9.48, 8.55, 10.03], "O105": [9.24, 2.32, 9.14], "Ag106": [7.86, 4.76, 9.25]}}, {"charge": "−1", "unpaired_electrons": 0, "carriers": "on or beside the defect", "lowest_of_the_charges_tried_at_fermi_levels": "above 3.84 eV", "formation_energy_in_r2scan_ev": 5.23, "correction_included_in_hse06_ev": -0.12, "bonds_of_the_added_Ag": "O at 2.43, Al at 2.49, Al at 2.91 Å", "unpaired_electrons_tried_in_either_method": [0], "starts": {"HSE06": 1, "r²SCAN": 24}, "largest_force_ev_per_angstrom": 0.011, "relaxed_positions_of_atoms_that_moved_over_0.15_angstrom": {"Al6": [7.96, 1.42, 8.19], "Al9": [9.28, 6.54, 6.59], "Al10": [1.21, 4.91, 5.77], "Al12": [9.47, 3.63, 7.78], "Al13": [4.41, 8.44, 5.99], "Al15": [9.99, 6.79, 9.56], "Al18": [0.54, 9.19, 9.76], "Al21": [4.43, 5.2, 9.19], "Al26": [6.44, 6.56, 7.18], "Al27": [7.99, 8.72, 8.91], "Al30": [0.46, 1.77, 9.72], "Mg31": [7.28, 9.36, 1.3], "Mg36": [1.88, 4.28, 9.06], "Mg38": [4.4, 4.87, 6.27], "Mg45": [2.97, 6.91, 0.19], "O46": [8.91, 7.13, 8.17], "O51": [7.11, 3.32, 1.87], "O54": [0.25, 0.65, 0.46], "O55": [0.78, 2.85, 8.04], "O61": [5.23, 2.86, 6.13], "O62": [1.49, 0.42, 9.23], "O63": [10.11, 4.98, 6.51], "O64": [6.85, 9.62, 10.11], "O69": [5.77, 5.13, 7.95], "O70": [1.83, 8.56, 0.1], "O72": [3.18, 1.38, 7.23], "O74": [6.3, 1.56, 8.7], "O81": [3.37, 8.74, 7.39], "O82": [6.62, 4.58, 4.3], "O84": [7.7, 6.25, 5.94], "O89": [8.39, -0.25, 7.93], "O92": [6.5, 7.91, 8.27], "O93": [8.37, 2.53, 6.83], "O94": [5.65, 1.22, 1.36], "O96": [3.47, 4.2, 7.97], "O99": [5.16, 6.87, 6.01], "O100": [3.71, 6.85, 9.01], "O102": [9.49, 8.52, 10.03], "O105": [9.24, 2.11, 9.16], "Ag106": [7.91, 4.78, 9.33]}}]}